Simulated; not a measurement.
{"formula": "Bi2O2(BO3)", "space_group": "Cmc2_1", "property": "optical response and colour of a metal", "method": {"name": "r²SCAN", "program": "dft", "known_error": "In our tests on 21 metals, its reflectance near 633 nm missed the measured one by 4 percentage points in the median, but by 19 to 28 in copper, TiN and AuAl₂, and in an earlier test by 38 in VN."}, "notes": ["The spectrum is that of independent particles, without local fields or spin–orbit coupling. The free electrons' damping isn't calculated, but taken as 0.1 eV. The transitions between bands are smeared by 0.1 eV, and their lifetimes, which would smooth peaks and dips, are left out.", "A reflectance is a flat surface's at normal incidence, and the colour is that of its mirror reflection in daylight. They and ε are means over polarisations. The film is free-standing and has that mean ε, and the sunlight is AM1.5G. The sphere is far smaller than the wavelength, and a value for a range is a mean over photon energy. The dip is the lowest clear local minimum from 390 to 750 nm, and its place is only rough.", "The lowest plasmon is taken as the first energy at which ε₁ rises through zero with an ε₂ under 2, or under 5 if that zero is sharp. The strongest peak of energy loss can lie far higher. Over 8 eV ε₁ often grazes zero, so the plasmon can be many eV wide, and another zero could have counted. Its energy hasn't been tested against measurement."], "caution": "The crystal's structure or ground state is in some doubt; see the notes after the results.", "values": {"unscreened_plasma_energy_of_free_electrons_eV": 2.19, "least_unscreened_plasma_energy_over_polarisations_eV": 1.18, "polarisation_of_plasmon_and_onset": "along b", "lowest_plasmon_eV": 10.89, "interband_onset_eV": null, "reflectance_percent": {"450 nm": 13, "550 nm": 13, "633 nm": 11, "650 nm": 12}, "permittivity_at_633_nm": {"ε1": 2.6, "ε2": 1.6}, "dip_in_reflectance": {"wavelength_nm": 610, "reflectance_percent": 10}, "interband_ε2": {"0.5 eV": 3.1, "0.75 eV": 4.9, "1 eV": 5.5, "1.25 eV": 6.4, "1.5 eV": 3.2, "2 eV": 1.4, "3 eV": 0.94, "5 eV": 3.5}, "colour_CIELAB": {"L*": 42, "a*": -6, "b*": -2, "C*": 6}, "sunlight_absorbed_by_an_opaque_piece_percent": 77, "daylight_through_a_10_nm_film_percent": 82, "width_of_hyperbolic_range_eV": 0.46, "absorption_of_a_small_sphere_in_water_um2_per_um3": {"400 to 700 nm": 9.2, "700 to 1350 nm": 14}, "mean_interband_ε2_from_800_to_2500_nm": 4.9}, "structure": {"cell": {"a": 13.734, "b": 5.427, "c": 5.495}, "sites": [["Bi", "8b", 0.1579, 0.2297, 0], ["B", "4a", 0, 0.3055, 0.4333], ["O", "4a", 0, 0.4403, 0.9551], ["O", "8b", 0.0878, 0.1859, 0.4175], ["O", "8b", 0.2417, 0.4982, 0.2294]], "relaxed_in": "r²SCAN", "starting_structure": "a calculated one from the Materials Project"}, "ground_state": {"method": "r²SCAN", "program": "dft", "energy_above_hull_meV_per_atom": 77, "magnetic_order": "none"}, "notes_on_the_results": {"notes": ["The free electrons' plasma energy is 2.19 eV (2.0 along a, 3.0 along b and 1.2 along c). The plasmon is given for light polarised along b, where the crystal conducts best. That polarisation's ε₁ first rises through zero at 1.16 eV, but with an ε₂ of 2.4 that is too damped to count as a plasmon. With such a loss a zero counts only if its width is under a fifth of its energy, and this one's width is 0.49 eV. The lowest zero that is sharp, or has little loss, is the plasmon at 10.89 eV.", "Up to 8 eV, the mean ε₂ of the transitions between bands has local peaks of 6.3 at 1.2 eV, 1.9 at 2.5 eV and 7.0 at 6.7 eV. For light polarised along b, the ε₂ of the transitions between bands is already over 1 at 0.3 eV, the lowest energy that is looked at, so no onset is given. But it falls under 1 higher up. Counting only energies below 5 eV, it stays there longest from 2.33 eV, and that stretch ends at 2.95 eV. A clear window, in which it stays under 1 just above the plasmon, is looked for only where the plasmon lies under 5 eV.", "At 633 nm, depending on the polarisation, it reflects 8% along a, 11% along b and 14% along c, a contrast of 6 points.", "Between 0.5 and 5 eV, a small sphere of it in water absorbs with its most prominent peak at 1.63 eV, where its cross-section for each volume is 24 μm² per μm³ and ε is −2.4 + 2.9i for the polarisation that absorbs most. The sphere's plasmon needs ε₁ near −3.5 and a small ε₂.", "From 0.53 eV to 0.99 eV the crystal is hyperbolic: ε₁ is negative for one polarisation and positive for another, and in both larger in size than ε₂. The loss matters least at 0.79 eV, where ε is 5.1 + 13i along a, −7.7 + 3.5i along b and 4.1 + 1.9i along c. Its lower end is set by the positive ε₁, and just beyond it ε is 2.1 + 2.2i along c. Its upper end is set by the negative ε₁, and just beyond it ε is −2.2 + 2.4i along b.", "The remaining notes are on the crystal's structure and ground state.", "By the formula's charges, its Bi has a partly filled s shell, so in the real crystal those ions may split into two valences and open a gap. In our tests BaBiO₃, SrBiO₃ and BiO₂ were metals with one Bi site, but had gaps in lower forms with two."]}, "run_times": {"this_property": ["r²SCAN single point with independent-particle optics (16 atoms, 288 k-points, 129 bands, k·p interpolation between the k-points): 2.3 min on 4 vCPUs (AMD EPYC)."]}}